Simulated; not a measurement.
{"formula": "Ca(AsF6)2", "space_group": "P-4m2", "property": "Seebeck coefficient against doping and temperature", "of": {"carriers": "holes"}, "method": {"name": "Boltzmann equation at a constant relaxation time, on r²SCAN's bands with spin–orbit coupling and without rVV10", "program": "The DFT code and BoltzTraP2 26.3.1", "known_error": "In our only tests with gaps over 1 eV in r²SCAN, on three oxides and TiCoSb, whose gaps reach 2.2 eV, it fell short of all 14 measured coefficients, typically by a third."}, "notes": ["BoltzTraP2 interpolated the bands from 47 k-points that symmetry leaves distinct, and misses further points near the edges by about 1 meV.", "Each mass is that of one parabolic band with as many holes and the same conductivity or Seebeck coefficient.", "The values without an axis are for grains of all orientations side by side.", "While one sign of carrier conducts, the coefficient depends on how the relaxation time changes with energy, and not on its length. The second set of values has scattering in proportion to the density of states, which in doped crystals missed measurements by more, nearly always falling short, and sometimes had the wrong sign.", "Doping only moves the Fermi level in the static crystal's bands, which is crude at 10²¹ per cm³. Phonon drag and polarons are left out, and whether the crystal can be so doped or so heated isn't calculated.", "The remaining notes are on the crystal's structure and ground state.", "The gap of a halide in r²SCAN+rVV10 is typically 25 to 35% too narrow, by our tests."], "caution": "Some of these results are doubtful; see the notes after them.", "values": {"net_doping_per_cm3": [1e+18, 1e+19, 1e+20, 1e+21], "seebeck_coefficient_microvolt_per_K": {"300 K": [772, 573, 376, 186], "600 K": [845, 647, 448, 252], "900 K": [884, 686, 488, 290]}, "seebeck_coefficient_with_scattering_by_density_of_states_microvolt_per_K": {"300 K": [686, 488, 294, 130], "600 K": [795, 596, 399, 208], "900 K": [848, 650, 452, 256]}, "seebeck_coefficient_by_axis_microvolt_per_K": {"a": {"300 K": [779, 581, 385, 202], "600 K": [870, 672, 474, 278], "900 K": [906, 708, 510, 312]}, "c": {"300 K": [765, 566, 368, 172], "600 K": [815, 617, 418, 219], "900 K": [851, 653, 454, 256]}}, "conductivity_over_relaxation_time_1e18_per_ohm_m_s": {"300 K": [0.0047, 0.047, 0.47, 4.4], "600 K": [0.0033, 0.033, 0.33, 3.2], "900 K": [0.0026, 0.026, 0.25, 2.5]}, "conductivity_over_relaxation_time_by_axis_1e18_per_ohm_m_s": {"a": {"300 K": [0.0033, 0.033, 0.32, 3.1], "600 K": [0.0027, 0.027, 0.27, 2.6], "900 K": [0.0023, 0.023, 0.23, 2.3]}, "c": {"300 K": [0.0075, 0.075, 0.75, 7.0], "600 K": [0.0046, 0.046, 0.45, 4.2], "900 K": [0.003, 0.03, 0.3, 2.8]}}, "fermi_level_below_the_valence_band_top_eV": {"300 K": [-0.16, -0.1, -0.04, 0.03], "600 K": [-0.39, -0.27, -0.15, -0.03], "900 K": [-0.64, -0.47, -0.29, -0.1]}, "conductivity_mass_in_electron_masses": {"300 K": [6.0, 6.0, 6.1, 6.5], "600 K": [8.5, 8.5, 8.5, 8.9], "900 K": [11, 11, 11, 11]}, "seebeck_mass_in_electron_masses": {"300 K": [8.6, 8.6, 8.6, 8.5], "600 K": [7.6, 7.6, 7.6, 7.4], "900 K": [6.9, 6.9, 6.9, 6.8]}, "highest_power_factor_over_relaxation_time_1e10_W_per_m_K2_s": {"300 K": 15, "600 K": 20, "900 K": 21}, "doping_at_that_power_factor_per_cm3": {"300 K": 1e+21, "600 K": 1e+21, "900 K": 1e+21}, "seebeck_coefficient_at_that_power_factor_microvolt_per_K": {"300 K": 186, "600 K": 252, "900 K": 290}, "gap_of_these_bands_eV": 6.39}, "structure": {"cell": {"a": 5.281, "c": 7.47}, "sites": [["Ca", "1a", 0, 0, 0], ["As", "2g", 0, 0.5, 0.2522], ["F", "2g", 0, 0.5, 0.0123], ["F", "2g", 0, 0.5, 0.4778], ["F", "8l", 0.2269, 0.2619, 0.2347]], "relaxed_in": "r²SCAN+rVV10", "starting_structure": "a calculated one from the Materials Project"}, "ground_state": {"method": "r²SCAN+rVV10", "program": "dft", "energy_above_hull_meV_per_atom": 42, "magnetic_order": "none"}, "notes_on_the_results": {"notes": ["The holes are so heavy that they may hop rather than move in bands, which the calculation assumes.", "The bands have a gap of 6.39 eV, against a gap of 6.39 eV without spin–orbit coupling.", "Within 0.3 eV of their top, the valence bands have maxima at M (one valley), at Γ (one valley, 0.05 eV lower), at Γ (one valley, shared by 2 bands, 0.11 eV lower) and at M (one valley, 0.12 eV lower). Valleys with a barrier of under 15 meV between them count as one.", "The highest power factor is sought among the dopings of 10¹⁷ to 10²¹ per cm³ that give the coefficient the carriers' own sign, and leave the Fermi level within 0.5 eV of the gap. At 300, 600 and 900 K it is still rising at one of those limits.", "The remaining notes are on the crystal's structure and ground state.", "The crystal lies 42 meV per atom above another structure of this formula, one built by analogy with a form of MnAs₂F₁₂, in space group I-42d."]}, "run_times": {"this_property": ["r²SCAN single point, 2 runs (15 atoms): 9 s (75 k-points) and 12 s (245 k-points) on 4 vCPUs (AMD EPYC).", "r²SCAN single point with band energies, 2 runs (15 atoms, 75 k-points): 10 s (bands at 6 k-points) and 12 s (bands at 40 k-points) on 4 vCPUs (AMD EPYC).", "r²SCAN+SOC single point with band energies, 2 runs (15 atoms, 75 k-points): 17 s (bands at 30 k-points) and 21 s (bands at 49 k-points) on 16 vCPUs (AMD EPYC).", "BoltzTraP2, band interpolation and Boltzmann transport (15 atoms, 34 bands, 47 irreducible k-points): 10 s on 4 vCPUs (AMD EPYC).", "BoltzTraP2, band interpolation and search for valleys (15 atoms, 34 bands, 47 irreducible k-points): 2 s on 4 vCPUs (AMD EPYC).", "Together these used 14 vCPU-minutes."]}}